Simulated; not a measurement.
{"formula": "MnSe2", "space_group": "Cmce", "property": "electric field gradients and quadrupole couplings", "method": {"name": "r²SCAN+rVV10", "program": "dft", "known_error": "In our tests on 74 crystals, none a known magnet or with a U, 83 quadrupole couplings lay typically 10% from the measured ones, but small ones can be far off, and in four salts with nearly degenerate d orbitals Fe's Mössbauer splittings were mostly 1.6 to 3 times too large."}, "notes": ["The gradients are for atoms at rest. Vzz is the tensor's principal value of largest size. A coupling is the size of eQVzz/h, for the isotope's tabulated quadrupole moment Q (Stone, IAEA, INDC(NDS)-0833, 2021).", "The gradients are those of the magnetic state, whose order, uneven filling of the orbitals or slight distortion can give a site a gradient or an asymmetry that the structure's symmetry forbids. Where it makes a site's atoms differ, the largest is given. An NQR line leaves out the hyperfine field of that order, which would split it.", "The remaining notes are on the crystal's structure and ground state.", "Without a U, r²SCAN+rVV10 can turn an insulating sulfide or selenide with moments into a metal, as r²SCAN did GaV₄S₈ in our tests, though most such metals had no gap in HSE06 either.", "r²SCAN+rVV10 can give a metal moments that are too large, or that the real one lacks, and can choose the wrong order.", "r²SCAN's large moments on Mn made several metals' volumes over 5% too large in our tests."], "caution": "Some of these results are doubtful; see the notes after them.", "values": {"sites": {"Mn": {"Vzz_1e21_V_per_m2": 0.32, "asymmetry": 0.1, "Vzz_axis": "along c", "isotope": "55Mn", "quadrupole_coupling_size_MHz": 2.57, "highest_NQR_line_MHz": 0.77}, "Se": {"Vzz_1e21_V_per_m2": 0.69, "asymmetry": 0.8}}}, "structure": {"cell": {"a": 3.573, "b": 6.135, "c": 11.719}, "sites": [["Mn", "4a", 0, 0, 0], ["Se", "8f", 0, 0.1664, 0.381]], "relaxed_in": "r²SCAN+rVV10", "starting_structure": "a calculated one from the Alexandria database"}, "ground_state": {"method": "r²SCAN+rVV10", "program": "dft", "energy_above_hull_meV_per_atom": 7, "magnetic_order": "ferromagnetic"}, "notes_on_the_results": {"notes": ["Among the atoms of Mn, Vzz lies along 2 different directions.", "By Löwdin's projections, Mn's d orbitals hold 5.43 electrons, and dxy + dx²−y² − (dxz + dyz)/2 − dz² is +0.02, with z along the axis of Vzz. These counts move charge from anions to cations, so they compare only between sites with like neighbours, and to about 0.03 electron. A positive imbalance makes Vzz more positive, but uneven p orbitals, which aren't counted, often outweigh it.", "At Se, a coarser mesh of k-points may change the gradient by up to a quarter, or by 0.04 × 10²¹ V/m² where it is small.", "The remaining notes are on the crystal's structure and ground state.", "The crystal lies 7 meV per atom above another structure of this formula, one built by analogy with a form of VSe₂, in space group P-3m1."]}, "run_times": {"this_property": ["r²SCAN+rVV10 single point with electric field gradients, 2 runs (6 atoms, spin-polarised): 50 s (1,620 k-points) and 65 s (3,240 k-points) on 16 vCPUs.", "r²SCAN+rVV10 single point (6 atoms, 784 k-points, spin-polarised): 30 s on 16 vCPUs (AMD EPYC).", "Together these used 39 vCPU-minutes."]}}